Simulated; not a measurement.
{"material": "amorphous Y₀.₈Sc₀.₂O₀.₉₁N₀.₃₉ on 4H-SiC", "family": "amorphous insulators on GaN and silicon carbide", "design": {"channel": "4H-SiC", "host": "Y", "guest": "Sc", "share": 0.2, "nitrogen": 0.3}, "what": "one cell of amorphous Y₀.₈Sc₀.₂O₀.₉₁N₀.₃₉", "formula": "Sc9Y36N17O42", "method": "Quenched from the melt with the learned potential PET-MAD, which also gave the vibrations, and relaxed with its cell in r²SCAN (our DFT code). The gap with vibrations is from one snapshot, so its difference from the gap at rest is noisy. A gap is at Γ. It passes over one filled level for every 20 anions, and up to as many empty ones that are spread over fewer than ten atoms. The optical permittivity is from r²SCAN in VASP.", "check_against_measurements": {"summary": "Barriers for holes were compared with 18 photoemission values from three groups, mostly of simple oxides on GaN. A change of insulator within one group's values was 0.63 eV off, against 1.03 eV for predicting no change, but among the metal oxides alone it was hardly better than predicting no change. Barriers for electrons failed the same check (1.6 eV off, no better than no change), and oxynitrides, the interface's own dipole and the other properties are unchecked.", "properties": {"barrier for holes": {"bar": "missed, with an error in a change of 0.63 eV, where 0.5 was allowed and predicting no change gives 1.03", "least_change_taken_as_resolved": "0.65 eV"}}, "failed": {"barrier for electrons": "an error in a change of 1.63 eV, against a bar of 0.50 and 1.60 for predicting no change"}}, "known_limit": "Against 12 measured cases on GaN and SiC, ten of this method's conduction edges were within about 0.8 eV, as often high as low. MgO's was about 3 eV too low, and that of an oxide of Al and Ti 1.5 eV too high. So a change in the barrier for electrons between insulators was no better than predicting none.", "caveats": ["By our own rule, a cell is partly crystallised if its cations' strongest Bragg peak is over half a perfect crystal's. Glassy ones have 0.15 to 0.4 of it, and some lie between.", "The hybrid's gaps of these glasses can miss those of real films by about 2 eV either way. Silica's is 9.9 eV against a measured 8.9 (Afanas'ev and Stesmans, 2000), and MgO's barriers on GaN are 2.3 eV for holes and 0.1 for electrons, against a measured 1.2 and 2.8 (Supardan and colleagues, 2019)."], "quench_ps": 13.8, "partly_crystallised": false, "density_g_cm3": 4.682, "optical_permittivity_zz": 4.741, "gap_ev": {"r2scan": 2.483, "hse06": 3.233, "dielectric_dependent_pbe0": 3.668, "dielectric_dependent_pbe0_with_vibrations": 3.457}, "cations": {"Sc": {"anions_around": 4.889, "median_bond_angstrom": 2.108}, "Y": {"anions_around": 5.917, "median_bond_angstrom": 2.331}}, "largest_force_left_ev_angstrom": 0.033, "structure_from_learned_potential": {"lattice_angstrom": [[11.766, 0.0, 0.0], [0.0, 11.766, 0.0], [0.0, 0.0, 11.766]], "sites_fractional": [["O", 0.0006, 0.3108, 0.0917], ["O", 0.2273, 0.2584, 0.1631], ["O", 0.8531, 0.5341, 0.1775], ["Y", 0.2156, 0.4554, 0.7358], ["N", 0.834, 0.9592, 0.3838], ["O", 0.3216, 0.6923, 0.394], ["Y", 0.9757, 0.1445, 0.9784], ["Y", 0.089, 0.2912, 0.2897], ["Y", 0.9733, 0.9884, 0.2523], ["O", 0.5541, 0.8705, 0.7958], ["Y", 0.5401, 0.224, 0.3988], ["O", 0.3252, 0.8875, 0.4911], ["N", 0.1096, 0.3324, 0.8331], ["Y", 0.9373, 0.3901, 0.7699], ["Y", 0.4768, 0.6819, 0.7995], ["O", 0.2395, 0.5192, 0.5541], ["Y", 0.1955, 0.1659, 0.7805], ["Y", 0.2369, 0.0595, 0.515], ["O", 0.4549, 0.1039, 0.0635], ["O", 0.4964, 0.239, 0.8282], ["Sc", 0.0047, 0.9577, 0.7337], ["Y", 0.7044, 0.5319, 0.2881], ["Y", 0.789, 0.1718, 0.2602], ["Y", 0.2434, 0.8522, 0.8392], ["N", 0.1326, 0.7033, 0.1616], ["N", 0.0892, 0.9615, 0.4159], ["Y", 0.7085, 0.0205, 0.5133], ["O", 0.8613, 0.253, 0.8913], ["O", 0.3778, 0.5227, 0.7948], ["N", 0.8196, 0.6912, 0.3789], ["Sc", 0.2339, 0.6371, 0.0292], ["O", 0.887, 0.8244, 0.1598], ["O", 0.5855, 0.6822, 0.2667], ["O", 0.6124, 0.8661, 0.1185], ["Y", 0.9713, 0.1054, 0.5045], ["N", 0.6226, 0.5938, 0.7056], ["Sc", 0.1481, 0.3336, 0.0026], ["N", 0.6034, 0.8462, 0.5018], ["O", 0.3534, 0.0522, 0.7218], ["Sc", 0.8026, 0.3517, 0.5055], ["N", 0.0942, 0.0837, 0.648], ["N", 0.0398, 0.5332, 0.6827], ["O", 0.3531, 0.6005, 0.1676], ["Y", 0.6988, 0.2195, 0.8015], ["Y", 0.7351, 0.8292, 0.29], ["Sc", 0.6097, 0.441, 0.6176], ["Sc", 0.4477, 0.196, 0.6615], ["N", 0.8566, 0.9922, 0.6305], ["O", 0.6629, 0.3731, 0.9272], ["O", 0.189, 0.4494, 0.3261], ["Y", 0.0296, 0.843, 0.02], ["O", 0.3608, 0.732, 0.9581], ["Y", 0.4699, 0.4136, 0.9099], ["Y", 0.2025, 0.8567, 0.3056], ["N", 0.6057, 0.1158, 0.2505], ["N", 0.0848, 0.6913, 0.4099], ["O", 0.4933, 0.3279, 0.5627], ["Y", 0.951, 0.8216, 0.4947], ["O", 0.8434, 0.7413, 0.6456], ["O", 0.2902, 0.2848, 0.6624], ["O", 0.7354, 0.2027, 0.4475], ["O", 0.5975, 0.0798, 0.681], ["Y", 0.601, 0.2291, 0.0758], ["Sc", 0.7042, 0.5305, 0.8518], ["O", 0.6608, 0.0851, 0.9426], ["O", 0.4283, 0.3511, 0.3379], ["O", 0.167, 0.165, 0.9699], ["Y", 0.486, 0.0378, 0.8778], ["O", 0.7277, 0.3308, 0.1802], ["Sc", 0.2182, 0.6124, 0.2913], ["Y", 0.2657, 0.0745, 0.0864], ["O", 0.2563, 0.4646, 0.0091], ["Y", 0.9692, 0.6746, 0.7833], ["O", 0.1207, 0.7207, 0.9103], ["O", 0.4778, 0.3583, 0.0797], ["O", 0.5689, 0.5977, 0.9549], ["Y", 0.7081, 0.6717, 0.5409], ["Y", 0.7613, 0.9434, 0.0218], ["O", 0.4348, 0.109, 0.5042], ["N", 0.8713, 0.5298, 0.8866], ["Y", 0.9585, 0.667, 0.2435], ["N", 0.69, 0.4812, 0.4677], ["Y", 0.7468, 0.8749, 0.7417], ["O", 0.3481, 0.7798, 0.6989], ["O", 0.9637, 0.3631, 0.4504], ["O", 0.1925, 0.2209, 0.4294], ["O", 0.0843, 0.8144, 0.67], ["O", 0.133, 0.9549, 0.1518], ["Y", 0.0555, 0.5182, 0.4987], ["Y", 0.2294, 0.7265, 0.5594], ["Y", 0.4657, 0.7934, 0.3758], ["Y", 0.4643, 0.9259, 0.624], ["O", 0.3265, 0.9715, 0.9446], ["Sc", 0.5136, 0.9957, 0.1769], ["Y", 0.8449, 0.4061, 0.0428], ["O", 0.0872, 0.9722, 0.8864], ["N", 0.8708, 0.8645, 0.8815], ["O", 0.9655, 0.1615, 0.3208], ["Y", 0.3091, 0.3606, 0.4815], ["Y", 0.4973, 0.701, 0.0916], ["O", 0.3838, 0.9049, 0.2442], ["Y", 0.3431, 0.4037, 0.1853], ["N", 0.8688, 0.0676, 0.1094], ["N", 0.7577, 0.3545, 0.6751]]}, "structure_after_r2scan": {"lattice_angstrom": [[11.852, 0.142, 0.014], [0.142, 11.477, -0.125], [0.014, -0.125, 11.776]], "sites_fractional": [["O", 0.0049, 0.317, 0.0845], ["O", 0.2375, 0.257, 0.154], ["O", 0.862, 0.531, 0.1754], ["Y", 0.2257, 0.4621, 0.7409], ["N", 0.8355, 0.9604, 0.3856], ["O", 0.3363, 0.6526, 0.4097], ["Y", 0.9785, 0.1436, 0.9783], ["Y", 0.0989, 0.2805, 0.2709], ["Y", 0.9715, 0.998, 0.262], ["O", 0.5531, 0.8716, 0.7881], ["Y", 0.5353, 0.2278, 0.3937], ["O", 0.3259, 0.8762, 0.4797], ["N", 0.1179, 0.3398, 0.8285], ["Y", 0.9514, 0.3839, 0.7576], ["Y", 0.4829, 0.688, 0.8018], ["O", 0.2276, 0.5099, 0.5558], ["Y", 0.209, 0.161, 0.7842], ["Y", 0.2364, 0.0566, 0.5193], ["O", 0.4582, 0.0818, 0.0598], ["O", 0.49, 0.2311, 0.8278], ["Sc", 0.0032, 0.9661, 0.7365], ["Y", 0.7149, 0.5244, 0.2911], ["Y", 0.7846, 0.1801, 0.2667], ["Y", 0.2334, 0.8495, 0.8291], ["N", 0.1374, 0.711, 0.1662], ["N", 0.0908, 0.9662, 0.4152], ["Y", 0.7115, 0.0252, 0.5157], ["O", 0.8705, 0.245, 0.8731], ["O", 0.4194, 0.5049, 0.7539], ["N", 0.8301, 0.6854, 0.3812], ["Sc", 0.24, 0.644, 0.0322], ["O", 0.8922, 0.8276, 0.1647], ["O", 0.593, 0.6669, 0.2571], ["O", 0.6192, 0.8591, 0.1215], ["Y", 0.9769, 0.1362, 0.5185], ["N", 0.6312, 0.6221, 0.705], ["Sc", 0.1499, 0.344, 0.9943], ["N", 0.6075, 0.8437, 0.4835], ["O", 0.3549, 0.0501, 0.6964], ["Sc", 0.7689, 0.3551, 0.5382], ["N", 0.0973, 0.0887, 0.6559], ["N", 0.0472, 0.542, 0.6887], ["O", 0.3545, 0.602, 0.1671], ["Y", 0.6996, 0.2152, 0.8027], ["Y", 0.7356, 0.8259, 0.2978], ["Sc", 0.5661, 0.4713, 0.6241], ["Sc", 0.45, 0.1972, 0.6541], ["N", 0.8562, 0.01, 0.6386], ["O", 0.6662, 0.3586, 0.9382], ["O", 0.1687, 0.4463, 0.3192], ["Y", 0.032, 0.8452, 0.0283], ["O", 0.3607, 0.7403, 0.9586], ["Y", 0.4731, 0.4111, 0.9098], ["Y", 0.2061, 0.8627, 0.3011], ["N", 0.6078, 0.1137, 0.2469], ["N", 0.0926, 0.6902, 0.4139], ["O", 0.4862, 0.3319, 0.5545], ["Y", 0.9572, 0.8315, 0.4963], ["O", 0.8534, 0.7535, 0.6468], ["O", 0.2917, 0.2844, 0.6621], ["O", 0.7229, 0.2086, 0.454], ["O", 0.5954, 0.0753, 0.6743], ["Y", 0.6048, 0.2193, 0.0747], ["Sc", 0.7042, 0.5146, 0.8319], ["O", 0.6635, 0.0752, 0.9361], ["O", 0.4148, 0.3499, 0.334], ["O", 0.1638, 0.1726, 0.9676], ["Y", 0.4867, 0.0368, 0.8689], ["O", 0.7228, 0.3389, 0.1852], ["Sc", 0.2161, 0.6092, 0.3019], ["Y", 0.2684, 0.0745, 0.0731], ["O", 0.2737, 0.4684, 0.9831], ["Y", 0.9623, 0.6775, 0.7928], ["O", 0.1223, 0.7187, 0.9146], ["O", 0.4739, 0.343, 0.0759], ["O", 0.5634, 0.5874, 0.9496], ["Y", 0.7172, 0.6762, 0.5443], ["Y", 0.7658, 0.9418, 0.0323], ["O", 0.428, 0.1141, 0.49], ["N", 0.8668, 0.5237, 0.8776], ["Y", 0.9639, 0.6646, 0.2447], ["N", 0.6766, 0.4903, 0.4748], ["Y", 0.7472, 0.8828, 0.7496], ["O", 0.3484, 0.7739, 0.6962], ["O", 0.9397, 0.3448, 0.5557], ["O", 0.1765, 0.2212, 0.4332], ["O", 0.0938, 0.8231, 0.677], ["O", 0.1338, 0.9699, 0.1534], ["Y", 0.0451, 0.5114, 0.5116], ["Y", 0.2309, 0.7196, 0.5568], ["Y", 0.467, 0.7641, 0.3717], ["Y", 0.4668, 0.9171, 0.6129], ["O", 0.3107, 0.997, 0.9086], ["Sc", 0.5147, 0.9856, 0.1832], ["Y", 0.8414, 0.4062, 0.0364], ["O", 0.0783, 0.9744, 0.8929], ["N", 0.8694, 0.8622, 0.888], ["O", 0.9582, 0.1836, 0.3321], ["Y", 0.3022, 0.3531, 0.4818], ["Y", 0.5009, 0.6988, 0.092], ["O", 0.3929, 0.8767, 0.237], ["Y", 0.3478, 0.4058, 0.1802], ["N", 0.8686, 0.0787, 0.1138], ["N", 0.7039, 0.3772, 0.6975]]}, "run_times": ["r²SCAN and HSE06 on the channel's crystal in our DFT code (8 atoms): 8 s on 16 vCPUs (Intel Xeon).", "melt, quench and vibrations of the glass with PET-MAD, 6 runs (104 atoms): 663 to 1,874 s each on 4 vCPUs (AMD EPYC, Intel Xeon).", "r²SCAN relaxation of the glass in our DFT code, 6 runs (104 atoms): 215 to 1,528 s each on 16 vCPUs (Intel Xeon).", "levels of the glass in our DFT code, once with HSE06 and twice with dielectric-dependent PBE0, 6 runs (104 atoms): 352 to 509 s each on 16 vCPUs (Intel Xeon).", "melt and quench of the insulator on the channel with PET-MAD, 10 runs (273 atoms): 1,063 to 1,274 s each on 16 vCPUs (AMD EPYC, Intel Xeon).", "r²SCAN relaxation of the stack in our DFT code, 10 runs (369 atoms): 383 to 581 s each on 16 vCPUs (Intel Xeon)."]}